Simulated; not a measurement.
{"formula": "FeRuBr6", "space_group": "Cm", "property": "orbital make-up of the electronic states", "method": {"name": "r²SCAN+U+rVV10 (U = 2.5 eV on Fe), with Löwdin's projections of the states", "program": "our DFT code", "known_error": "In our tests on eleven compounds of Cr to Ni, VASP's U, which acts on other orbitals than our DFT code's, gave the d states 1 to 9 points more of the valence edge, in one made the lowest empty state another band's, and moved the d states' centre up by up to 0.4 eV and the anion's p down by up to 0.6 in the five where those were compared, while another choice of orbitals often changes a share by 10 to 60% of itself."}, "notes": ["Our DFT code projects the states on free atoms' orbitals, made orthogonal by Löwdin's method, and our own script averages over energy, so counts and shares are approximate.", "A shell's centre is the mean energy of the middle 80% of its filled states, over all its element's atoms, and its marks are the means around their 10% and 90% points. Its count includes its share of the bonds, so a formally empty shell has one too.", "Energies are from the valence-band top, and states are counted down to −12 eV, or −17 for Br 4p. A shell may have gaps between its marks, so its centre is a mean and needn't be a level. Weight in a distant band can pull a mark far out, and the centre too.", "The U lowers the filled states of the shell that it acts on and raises the empty ones, so these figures depend on its size.", "The shares of the highest filled and the lowest empty state are means over any states that are degenerate with them. Those within 0.3 eV can differ, since a flatter band nearby can outweigh that state.", "The rest of the states lies in shells that aren't named, such as most elements' outer s, or in no orbital, as between the atoms. Most metals' empty p shells aren't projected on, so their neighbours' counts and shares take in part of that weight.", "These states are calculated without spin–orbit coupling, which would split Br 4p.", "The remaining notes are on the crystal's structure and ground state.", "r²SCAN+U+rVV10 can choose the wrong magnetic order, or give one to a crystal that really has none."], "caution": "The crystal's structure or ground state is in some doubt; see the notes after the results.", "structure": {"cell": {"a": 6.489, "b": 11.213, "c": 6.043, "beta": 89.65}, "sites": [["Fe", "2a", 0, 0, 0], ["Ru", "2a", -0.0028, 0, 0.54], ["Br", "2a", 0.3204, 0, 0.7719], ["Br", "2a", 0.6939, 0, 0.2831], ["Br", "4b", 0.1517, 0.1527, 0.2882], ["Br", "4b", 0.3379, 0.3391, 0.7693]], "relaxed_in": "r²SCAN+U+rVV10 (U = 2.5 eV on Fe)", "starting_structure": "a guess, made by putting other elements into another crystal's structure, and relaxing or resizing it with learned potentials"}, "values": {"filled_shells": {"Fe 3d": {"electrons_per_atom": 6.1, "centre_eV": -5.66, "lower_mark_eV": -6.6, "upper_mark_eV": -1.6}, "Ru 4d": {"electrons_per_atom": 6.7, "centre_eV": -2.9, "lower_mark_eV": -4.8, "upper_mark_eV": -0.4}, "Br 4p": {"electrons_per_atom": 5.3, "centre_eV": -2.73, "lower_mark_eV": -4.8, "upper_mark_eV": -1.0}}, "shares_within_0.3_eV_of_the_valence_band_top_percent": {"Ru 4d": 59, "Br 4p": 38, "Fe 3d": 2, "the rest": 1}, "shares_within_0.3_eV_of_the_conduction_band_bottom_percent": {"Ru 4d": 69, "Br 4p": 28, "Fe 3d": 2, "the rest": 1}, "shares_of_the_highest_filled_state_percent": {"Ru 4d": 55, "Br 4p": 41, "Fe 3d": 3, "the rest": 1}, "shares_of_the_lowest_empty_state_percent": {"Ru 4d": 74, "Br 4p": 23, "Fe 3d": 2, "the rest": 2}}, "ground_state": {"method": "r²SCAN+U+rVV10", "program": "our DFT code", "energy_above_hull_meV_per_atom": 18, "magnetic_order": "antiferromagnetic"}, "notes_on_the_results": {"notes": ["The remaining notes are on the crystal's structure and ground state.", "The crystal's structure is within 0.1 Å of space group P31m.", "The electrons with a U may settle in several states, and this is the lowest that a search found in this cell.", "The crystal has moments on Ru, which has no U, and in our tests on such compounds so narrow a gap in r²SCAN+U+rVV10 was typically a seventh of HSE06's.", "The ground state leaves out spin–orbit coupling, which is strong on Ru, and can change or remove the moments, and with them the order and any gap."]}, "run_times": {"this_property": ["Our DFT code, r²SCAN+U+rVV10 single point with density of states (16 atoms, 75 k-points, 500-point k-mesh for the density of states, spin-polarised): 2.8 min on 16 vCPUs (Intel Xeon)."]}}